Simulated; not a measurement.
{"formula": "Y4GeSe3", "space_group": "I4/mmm", "property": "band gap", "method": {"name": "HSE06, without phonons or spin–orbit coupling", "program": "dft", "known_error": "In our tests HSE06 closed several narrow gaps, of up to 0.3 eV, and an optical one of 0.75 eV. A zero can also be false where the real crystal has a lower symmetry."}, "notes": ["The calculation keeps the crystal's symmetry, so it could miss a gap that needs orbitals or charges to order, or atoms to pair."], "structure": {"cell": {"a": 5.786, "c": 11.654}, "sites": [["Y", "4c", 0, 0.5, 0], ["Y", "4e", 0, 0, 0.2416], ["Ge", "2a", 0, 0, 0], ["Se", "2b", 0, 0, 0.5], ["Se", "4d", 0, 0.5, 0.25]], "relaxed_in": "r²SCAN", "starting_structure": "a calculated one from the Alexandria database"}, "values": {"band_gap_eV": 0.0}, "ground_state": {"method": "r²SCAN", "program": "dft", "energy_above_hull_meV_per_atom": 0, "band_gap_eV": 0.0, "magnetic_order": "none"}, "run_times": {"this_property": ["HSE06 single point with band energies (8 atoms, 75 k-points, bands at 6 k-points): 75 s on 16 vCPUs (AMD EPYC)."]}}